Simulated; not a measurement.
{"formula": "LiInS2", "space_group": "Pna2_1", "property": "an insulator's gap by self-consistent GW, with excitons in the screening", "method": {"name": "QSGW with the vertex, starting from the crystal as relaxed in r²SCAN", "program": "VASP 6.6.1; our DFT code", "as_run": ["QSGW with the vertex, by VASP on top of our DFT code's G₀W₀, on the structure that r²SCAN relaxed in our DFT code, without spin–orbit coupling or phonons. Starting from HSE06, the levels and orbitals are iterated in both G and the screening, first plainly and then with the attraction between electrons and holes in the screening."], "by_quantity": ["band gap, least direct gap: QSGW with the vertex"], "in_general": "Quasiparticle self-consistent GW, with a vertex that adds the attraction between electrons and holes to its screening, and so removes most of plain QSGW's excess. A like method missed measured gaps by 0.3 eV on average over 101 crystals (Großmann and colleagues, 2025). Spin–orbit coupling and phonons, which both narrow gaps, are left out. Our DFT code calculates the first step and VASP the further cycles. Our own scripts extrapolate the first step in plane waves and k-points, add the cycles' change, corrected for their coarse mesh, and interpolate onto denser bands.", "caveats": ["The vertex's step is from 4 k-points, with 52 filled bands and 48 empty ones. The numerical error is about ±0.29 eV, its largest part from the vertex's bands and cycles."]}, "notes": ["QSGW with the vertex, by VASP on top of our DFT code's G₀W₀, on the structure that r²SCAN relaxed in our DFT code, without spin–orbit coupling or phonons. Starting from HSE06, the levels and orbitals are iterated in both G and the screening, first plainly and then with the attraction between electrons and holes in the screening.", "The attraction between electrons and holes makes the electrons screen more strongly, and that is what narrows the gap."], "structure": {"cell": {"a": 6.934, "b": 8.095, "c": 6.527}, "sites": [["Li", "4a", 0.0852, 0.1242, 0], ["In", "4a", 0.0812, 0.6256, 0.0019], ["S", "4a", 0.081, 0.6279, 0.3818], ["S", "4a", 0.083, 0.1231, 0.3751]], "relaxed_in": "r²SCAN", "starting_structure": "a measured one from the Crystallography Open Database"}, "values": {"band_gap_by_QSGW_with_the_vertex_in_eV": 4.09, "least_direct_gap_by_QSGW_with_the_vertex_in_eV": 4.09}, "notes_on_the_results": {"notes": ["Band gap by QSGW with the vertex: 4.09 eV, direct, at Γ.", "Between the two edge states HSE06 gives a gap of 3.32 eV, one step of GW from it gives 4.11, QSGW gives 4.49 and QSGW with the vertex gives 4.09.", "Spin–orbit coupling narrows r²SCAN's gap by 0.02 eV, which isn't included."], "on_the_method": {"uncertainty_of_the_calculation": {"band gap": "0.29 eV"}}}, "run_times": {"this_calculation": ["Our DFT code, G₀W₀@HSE06 quasiparticle energies with their ground state (16 atoms, 8 k-points, 888 bands, 100 eV screening cutoff): 4.2 min on 4 vCPUs (Intel Xeon).", "Our DFT code, G₀W₀@HSE06 quasiparticle energies with their ground state (16 atoms, 16 k-points, 888 bands, 100 eV screening cutoff): 1.9 min on 16 vCPUs (AMD EPYC).", "Our DFT code, G₀W₀@r²SCAN quasiparticle energies with their ground state, 3 runs (16 atoms, 2 k-points): from 15 s (888 bands, 100 eV screening cutoff) to 1.7 min (1,835 bands, 165 eV screening cutoff) on 4 vCPUs, summing to 2.3 min.", "Our DFT code, G₀W₀@r²SCAN quasiparticle energies with their ground state (16 atoms, 2 k-points, 3,560 bands, 260 eV screening cutoff): 78 s on 16 vCPUs (AMD EPYC).", "Our DFT code, r²SCAN single point with band energies (16 atoms, 36 k-points, bands at 2 k-points): 7 s on 4 vCPUs (AMD EPYC).", "Our DFT code, r²SCAN+SOC single point with band energies (16 atoms, 36 k-points, with a search for the band edges over many further k-points): 11 s on 16 vCPUs (AMD EPYC)."]}}